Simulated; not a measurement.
{"formula": "CaLa2Co2", "space_group": "Cmmm", "property": "a calculation that gave no result", "of": {"calculation": "the spins' linear response", "settings": {"transition": "Néel", "functional": "r2SCAN"}}, "method": {"name": "the spins' linear response, for the crystal as relaxed in r²SCAN", "program": "dft"}, "notes": ["The remaining notes are on the crystal's structure and ground state.", "r²SCAN puts the magnetic metals Cr, Fe and Co too low in energy beside many of their compounds, so one that has been made can seem unstable, most of all where that element is among its competing phases.", "r²SCAN can give a metal moments that are too large, or that the real one lacks, and can choose the wrong order."], "structure": {"cell": {"a": 4.006, "b": 17.764, "c": 4.074}, "sites": [["Ca", "2a", 0, 0, 0], ["La", "4j", 0, 0.343, 0.5], ["Co", "4i", 0, 0.2206, 0]], "relaxed_in": "r²SCAN", "starting_structure": "a calculated one from the Alexandria database"}, "ground_state": {"method": "r²SCAN", "program": "dft", "energy_above_hull_meV_per_atom": 84, "magnetic_order": "antiferromagnetic"}, "notes_on_the_results": {"notes": ["The calculation in r²SCAN gave no ordering temperature. The response couldn't be completed, as happens where a moment dies on the finer mesh or the state is unstable, so there are no values."]}, "run_times": {"this_calculation": ["r²SCAN single point (10 atoms, 60 k-points, spin-polarised, light settings): 17 s on 4 vCPUs (AMD EPYC).", "r²SCAN single point with exchange couplings, stopped by an error (10 atoms, 400 k-points, spin-polarised): 6.3 min on 16 vCPUs (AMD EPYC).", "Together these used 1.7 vCPU-hours."]}}